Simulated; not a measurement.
{"formula": "Be4Si2O7(OH)2", "space_group": "Cmc2_1", "property": "relaxed structure and ground state", "method": {"name": "r²SCAN+D4", "program": "dft", "in_general": "The crystal is relaxed with density functional theory in a plane-wave PAW code, using r²SCAN+D4, with spin. That is r²SCAN, a meta-GGA functional, with the D4 correction for dispersion forces. DFT starts from a learned potential's guess (PET-MAD or PET-OMat) where that lies near the starting structure, and from the starting structure too where the guess goes far. A few collinear magnetic orders are tried wherever a moment survives, and the relaxation keeps the starting symmetry unless such an order lowers it. All this is at 0 K, for perfectly ordered crystals, without zero-point energy, spin–orbit coupling or a Hubbard U. D4 adds an attraction between pairs of atoms, whose strength goes by their elements, their numbers of neighbours and their estimated charges, and a term for triples. For many elements the pairs' strength can change abruptly with the number of neighbours, which put steps of up to 40 meV per atom in the energies of their measured crystals as we scaled the cells. Such steps turned up with Be, Na, Mg, K, Ca, Cr, Mn, Fe, Co, Ni, Rb, Sr, Tc, Ru, Pd, In, Sn, Cs, Ba, Eu, Re, Os, Tl and Pb, though seldom with some of them. Smaller ones, of up to about 7 meV per atom, also turned up with some of the other elements, most often Mo and W."}, "notes": ["The dispersion term of r²SCAN+D4 can change abruptly with an atom's number of neighbours. As we scaled measured crystals' cells, this put steps of up to 23 meV per atom in the energies of some with Be. We didn't check this crystal or its elements' references for such a step. One could make its cell and energy wrong."], "structure": {"cell": {"a": 8.664, "b": 15.118, "c": 4.547}, "sites": [["Be", "8b", 0.1713, 0.0535, 0], ["Be", "8b", 0.173, 0.2792, 0.4952], ["H", "4a", 0, 0.1356, 0.7892], ["H", "4a", 0, 0.1982, 0.2765], ["Si", "8b", 0.1746, 0.3864, 0.9967], ["O", "4a", 0, 0.0914, 0.9427], ["O", "4a", 0, 0.2418, 0.4325], ["O", "4a", 0, 0.4181, 0.9316], ["O", "8b", 0.2046, 0.2901, 0.8459], ["O", "8b", 0.206, 0.0431, 0.3508], ["O", "8b", 0.2078, 0.3761, 0.3466]], "relaxed_in": "r²SCAN+D4", "starting_structure": "a measured one from the Crystallography Open Database", "before_relaxation": {"space_group": "Cmc2_1", "cell": {"a": 8.713, "b": 15.268, "c": 4.568}, "sites": [["Be", "8b", 0.1726, 0.0525, 0], ["Be", "8b", 0.1736, 0.2798, 0.4947], ["H", "4a", 0, 0.1325, 0.7968], ["H", "4a", 0, 0.2006, 0.2641], ["Si", "8b", 0.1749, 0.3859, 0.9978], ["O", "4a", 0, 0.0876, 0.9416], ["O", "4a", 0, 0.2447, 0.4315], ["O", "4a", 0, 0.4153, 0.9354], ["O", "8b", 0.2062, 0.2909, 0.845], ["O", "8b", 0.2095, 0.043, 0.3503], ["O", "8b", 0.2101, 0.3757, 0.3438]]}}, "values": {"volume_Å3_per_atom": 8.76, "density_g_per_cm3": 2.66, "formation_energy_eV_per_atom": -2.712, "band_gap_eV": 6.74, "least_direct_gap_eV": 6.92, "magnetic_order": "none"}, "measured": ["Measured at an unlisted temperature: a = 8.713 Å, b = 15.268 Å and c = 4.568 Å (Downs and Ross, American Mineralogist 72, 979, 1987; COD 9001104). The relaxed volume is 2.0% smaller. In the measured cell, the relaxed fractional coordinates put every atom within 0.07 Å of its measured place."], "notes_on_the_results": {"notes": ["Relaxed Be₄Si₂O₇(OH)₂: space group Cmc2_1, 34 atoms in the primitive cell, 8.76 Å³ per atom, 2.66 g/cm³", "Neighbours: Be1 and Be2 have 4 O at 1.61 to 1.65 Å [BeO₄ tetrahedron, angles 106 to 115°]. H1 has 1 O at 0.97 Å, and faces 1 O at 2.28 Å (O–H···O 179°). H2 has 1 O at 0.97 Å, and faces 1 O at 2.22 Å (O–H···O 176°). Si has 4 O (1 at 1.61, 1 at 1.62 and 2 at 1.63 Å) [SiO₄ tetrahedron]. O1 and O2 have 1 H at 0.97 Å and 2 Be at 1.61 to 1.63 Å (Be–O–Be 134°). O3 has 2 Si at 1.61 Å (139° apart). O4, O5 and O6 have 2 Be at 1.63 to 1.65 Å and 1 Si at 1.62 to 1.63 Å. The shortest Be–Si distance is 2.78 Å, Be–Be 2.78 Å and Si–Si 3.02 Å.", "Formation energy: −2.712 eV per atom, from hcp Be (space group P6_3/mmc), H₂ molecules, Si (space group Fd-3m) and O₂ molecules.", "Magnetism: no moments survive from a start with parallel spins.", "Band gap (r²SCAN+D4): 6.74 eV, indirect, from a point near k = (0.5, 0.17, 0.42) to Γ. The least direct gap is 6.92 eV, at Γ. Here k is in the reciprocal axes of the conventional cell."]}, "run_times": {"this_calculation": ["The learned potential PET-MAD, first guess at the structure, which DFT may not use (34 atoms): 13 s on 4 vCPUs (AMD EPYC).", "r²SCAN+D4 single point (34 atoms, 32 k-points, spin-polarised): 15 s on 4 vCPUs (AMD EPYC).", "r²SCAN+D4 single point (34 atoms, 120 k-points): 8 s on 16 vCPUs (AMD EPYC).", "r²SCAN+D4 relaxation (34 atoms, 32 k-points, 7 steps): 18 s on 16 vCPUs (Intel Xeon).", "r²SCAN+D4 single point with band energies, 2 runs (34 atoms, 32 k-points): 11 s (bands at 65 k-points) and 13 s (bands at 33 k-points) on 16 vCPUs (AMD EPYC).", "Together these used 15 vCPU-minutes."]}}